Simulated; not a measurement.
{"formula": "Cu2InGaSe4", "space_group": "I-4", "property": "Pockels effect", "method": {"name": "r²SCAN perturbation theory for χ⁽²⁾, the Raman tensors, the Born charges and the vibrations at Γ, in a clamped cell at 0 K and at low optical frequency", "program": "The DFT code, with our own scripts for combining those by Veithen, Gonze and Ghosez's formula", "known_error": "The error of these figures isn't known, since our tests against measurement counted no such run."}, "notes": ["Copper's filled 3d levels lie too high in r²SCAN, which often makes the gap far too narrow, so the electrons' response may be several times too large.", "The remaining notes are on the crystal's structure and ground state.", "r²SCAN puts Cu's and Ag's filled d levels too high, so such a compound's gap is typically 0.6 to 1.1 eV too narrow, and can close."], "caution": "Some of these results are doubtful; see the notes after them.", "structure": {"cell": {"a": 5.702, "c": 11.402}, "sites": [["Cu", "2a", 0, 0, 0], ["Cu", "2c", 0, 0.5, 0.25], ["In", "2b", 0, 0, 0.5], ["Ga", "2d", 0, 0.5, 0.75], ["Se", "8g", 0.2337, 0.2356, 0.1309]], "relaxed_in": "r²SCAN", "starting_structure": "a calculated one from the Materials Project"}, "values": {"largest_r_pm_per_V": null, "largest_n3r_pm_per_V": null, "largest_n3r_over_the_permittivity_along_the_field_pm_per_V": null}, "ground_state": {"method": "r²SCAN", "program": "dft", "energy_above_hull_meV_per_atom": 4, "magnetic_order": "none"}, "notes_on_the_results": {"notes": ["This run failed a check, so its figures are only in these notes, as calculated, and aren't given as values. In r²SCAN the least direct gap is only 0.31 eV, under our limit of 0.7 eV, below which a response of third order depends strongly on the gap, and may not be converged.", "The electrons' response keeps r²SCAN's own gap, which is about 0.3 eV on its k-mesh, though a mesh can miss the band edges. The cell is clamped, as above its acoustic resonances, so the part that a piezoelectric strain adds is left out.", "r in pm/V, with its electrons' and its ions' parts in brackets, and x, y and z along a, b and c: r₄₁ = −3.63 (−3.01, −0.62), r₆₃ = −3.18 (−2.98, −0.19), r₅₁ = +1.69 (+1.87, −0.18), r₁₃ = +1.62 (+1.85, −0.23), and symmetry gives the rest.", "The largest coefficient for any polarisation of the light and direction of the field is 4.47 pm/V, for light polarised at θ = 52° from z and φ = −31° from x, and a field at θ = 60° from z and φ = −34° from x. The clamped permittivity along that field is 13.2.", "Of that coefficient, taken as positive, the electrons give +4.04 pm/V and the ions +0.43. The ions' largest parts come from the vibrations at 183 cm⁻¹ (+0.53 pm/V, with its kinetic energy 62% on Se and 35% on Cu), 181 cm⁻¹ (+0.45 pm/V, with 55% on Se and 37% on Cu) and 221 cm⁻¹ (−0.21 pm/V, with 73% on Se and 20% on In).", "The electrons' refractive index n at low frequency is 3.259 for light polarised across c and 3.243 along it. A field E changes the refractive index n by −n³rE/2.", "The product n³r reaches 154 pm/V, for about the same light and field as r.", "The ratio of n³r to the clamped permittivity along the field reaches 11.6 pm/V, for about the same light and field as r."]}, "run_times": {"this_property": ["r²SCAN DFPT Raman tensors and χ⁽²⁾ with their ground state (8 atoms, 4×4×4 k-mesh, 8×8×8 k-mesh for the density and further k-points of its own for the field's response): 7.1 min on 16 vCPUs (AMD EPYC).", "r²SCAN DFPT Γ-point phonons, permittivity and Born charges with their ground state (8 atoms, 200 k-points, 10×10×10 k-mesh for the density and further k-points of its own for the field's response): 2.6 min on 16 vCPUs (AMD EPYC).", "Together these used 2.6 vCPU-hours."]}}